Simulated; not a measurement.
{"formula": "Ni3O4", "space_group": "Fd-3m", "property": "plasma frequency and Fermi velocity", "method": {"name": "r²SCAN+U (U = 2.4 eV on Ni)", "program": "The DFT code and BoltzTraP2 26.3.1", "known_error": "In our tests on 28 metals, its plasma frequencies missed the measured ones by 13% in the median and were mostly too high, most of all in the magnets Fe and FeSn, at 1.7 and 2.6 times the measured."}, "notes": ["BoltzTraP2 interpolated the bands from 145 irreducible k-points. The sums over the Fermi surface are at 300 K, without spin–orbit coupling. The plasma frequency is Drude's, unscreened. All electrons are taken to have one mean free path λ, which isn't calculated. Correlations that make electrons heavier are left out.", "These figures depend on the U, and this method can leave a real Mott insulator metallic.", "These are the figures of the magnetic order that is given, and can change much with that order.", "The remaining notes are on the crystal's structure and ground state.", "r²SCAN+U can choose the wrong magnetic order, or give one to a crystal that really has none."], "caution": "The crystal's structure or ground state is in some doubt; see the notes after the results.", "values": {"plasma_frequency_eV": 2.82, "rms_fermi_velocity_1e5_m_per_s": 2.67, "resistivity_times_mean_free_path_1e-16_ohm_m2": 18.4, "spin_polarisation_of_current_percent": 100}, "structure": {"origin_choice": 2, "cell": {"a": 8.172}, "sites": [["Ni", "8a", 0.125, 0.125, 0.125], ["Ni", "16d", 0.5, 0.5, 0.5], ["O", "32e", 0.2571, 0.2571, 0.2571]], "relaxed_in": "r²SCAN+U (U = 2.4 eV on Ni)", "starting_structure": "a guess, made by putting other elements into another crystal's structure, and relaxing or resizing it with learned potentials"}, "ground_state": {"method": "r²SCAN+U", "program": "dft", "energy_above_hull_meV_per_atom": 51, "magnetic_order": "ferrimagnetic"}, "notes_on_the_results": {"notes": ["The mean plasma frequency is 0.00 eV for the spin of the positive moments and 2.82 eV for the spin of the negative moments, which add in squares. In these sums the two spins have 0.00 and 0.42 states per eV and atom. With one relaxation time, the current's spin polarisation is 100%, in favour of the spin of the negative moments.", "The remaining notes are on the crystal's structure and ground state.", "The crystal's relaxation began in space group I4_1/amd with 14 atoms in the primitive cell, and ended within 0.03 Å of the higher symmetry of space group Fd-3m.", "The Ni ions lie on a symmetry axis and, by a rough count from the net moment, may have their d level partly filled, and no run started from a Jahn–Teller distortion that alternates from ion to ion. So r²SCAN+U could have missed a gap that needs such a distortion, or an order of the orbitals or charges.", "The crystal comes out as a metal with its U, which suits insulators: a U favours moments, and an order of charges or orbitals that would open a gap can be missed."]}, "run_times": {"this_property": ["r²SCAN+U single point with band energies, 5 runs (14 atoms, 9×9×9 k-mesh, spin-polarised): from 10 s (bands at 29 k-points) to 25 s (bands at 320 k-points) on 16 vCPUs (AMD EPYC), summing to 87 s.", "BoltzTraP2, band interpolation and Boltzmann transport, 3 runs (14 atoms, 5 bands): from 4 s (29 irreducible k-points) to 4 s (145 irreducible k-points) on 4 vCPUs (AMD EPYC), summing to 12 s.", "Together these used 24 vCPU-minutes."]}}